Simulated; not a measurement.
{"formula": "Zn2SnGeAs4", "space_group": "I-4", "property": "Seebeck coefficient against doping and temperature", "of": {"carriers": "holes"}, "method": {"name": "Boltzmann equation at a constant relaxation time, on r²SCAN's bands with spin–orbit coupling", "program": "The DFT code and BoltzTraP2 26.3.1", "known_error": "In our tests on 18 doped crystals with gaps under 1 eV in r²SCAN, it missed 76 measured coefficients by 24 μV/K in the median, and nine in ten by under 100."}, "notes": ["BoltzTraP2 interpolated the bands from 218 k-points that symmetry leaves distinct, and misses further points near the edges by about 1 meV.", "The undoped values hang on the gap, and the coefficient above all on the assumption that electrons and holes have the same relaxation time. At 300 K they hold only for a perfect crystal, since a real one's defects can outnumber so few carriers.", "Each mass is that of one parabolic band with as many holes and the same conductivity or Seebeck coefficient. Those are of the holes alone, and count the undoped crystal's own among them.", "The values without an axis are for grains of all orientations side by side.", "While one sign of carrier conducts, the coefficient depends on how the relaxation time changes with energy, and not on its length. The second set of values has scattering in proportion to the density of states, which in doped crystals missed measurements by more, nearly always falling short, and sometimes had the wrong sign.", "Doping only moves the Fermi level in the static crystal's bands, which is crude at 10²¹ per cm³. Phonon drag and polarons are left out, and whether the crystal can be so doped or so heated isn't calculated."], "caution": "Some of these results are doubtful; see the notes after them.", "structure": {"cell": {"a": 5.768, "c": 11.494}, "sites": [["Zn", "2a", 0, 0, 0], ["Zn", "2c", 0, 0.5, 0.25], ["Sn", "2b", 0, 0, 0.5], ["Ge", "2d", 0, 0.5, 0.75], ["As", "8g", 0.236, 0.2392, 0.8698]], "relaxed_in": "r²SCAN", "starting_structure": "a calculated one from the Open Quantum Materials Database"}, "values": {"net_doping_per_cm3": [1e+18, 1e+19, 1e+20, 1e+21], "seebeck_coefficient_microvolt_per_K": {"300 K": [435, 245, 101, 40], "600 K": [428, 356, 184, 75], "900 K": [-55, 375, 246, 106]}, "seebeck_coefficient_with_scattering_by_density_of_states_microvolt_per_K": {"300 K": [367, 181, 50, 20], "600 K": [-365, 190, 107, 37], "900 K": [-212, -240, 124, 53]}, "seebeck_coefficient_by_axis_microvolt_per_K": {"a": {"300 K": [435, 245, 101, 40], "600 K": [426, 356, 185, 77], "900 K": [-62, 374, 247, 107]}, "c": {"300 K": [435, 245, 101, 38], "600 K": [433, 356, 184, 73], "900 K": [-40, 376, 244, 104]}}, "conductivity_over_relaxation_time_1e18_per_ohm_m_s": {"300 K": [0.068, 0.68, 6.2, 55], "600 K": [0.072, 0.63, 6.0, 55], "900 K": [0.32, 0.64, 5.8, 54]}, "conductivity_over_relaxation_time_by_axis_1e18_per_ohm_m_s": {"a": {"300 K": [0.068, 0.67, 6.2, 55], "600 K": [0.072, 0.62, 6.0, 55], "900 K": [0.32, 0.64, 5.8, 54]}, "c": {"300 K": [0.07, 0.69, 6.4, 55], "600 K": [0.073, 0.64, 6.1, 54], "900 K": [0.31, 0.65, 5.9, 53]}}, "undoped_seebeck_coefficient_microvolt_per_K": {"300 K": -502, "600 K": -241, "900 K": -164}, "undoped_seebeck_coefficient_with_scattering_by_density_of_states_microvolt_per_K": {"300 K": -591, "600 K": -274, "900 K": -180}, "undoped_seebeck_coefficient_by_axis_microvolt_per_K": {"a": {"300 K": -506, "600 K": -244, "900 K": -170}, "c": {"300 K": -494, "600 K": -235, "900 K": -152}}, "undoped_conductivity_over_relaxation_time_1e18_per_ohm_m_s": {"300 K": 0.00071, "600 K": 0.072, "900 K": 0.4}, "undoped_conductivity_over_relaxation_time_by_axis_1e18_per_ohm_m_s": {"a": {"300 K": 0.00072, "600 K": 0.073, "900 K": 0.4}, "c": {"300 K": 0.0007, "600 K": 0.071, "900 K": 0.38}}, "undoped_carriers_of_each_sign_per_cm3": {"300 K": 910000000000000.0, "600 K": 1.2e+17, "900 K": 1e+18}, "fermi_level_below_the_valence_band_top_eV": {"300 K": [-0.06, 0.0, 0.11, 0.37], "600 K": [-0.19, -0.07, 0.08, 0.36], "900 K": [-0.31, -0.16, 0.03, 0.34]}, "conductivity_mass_in_electron_masses": {"300 K": [0.41, 0.42, 0.45, 0.51], "600 K": [0.45, 0.45, 0.47, 0.52], "900 K": [0.47, 0.47, 0.48, 0.53]}, "seebeck_mass_in_electron_masses": {"300 K": [0.64, 0.65, 0.79, 1.3], "600 K": [0.79, 0.8, 0.9, 1.3], "900 K": [0.95, 0.96, 1.0, 1.3]}, "highest_power_factor_over_relaxation_time_1e10_W_per_m_K2_s": {"300 K": 8.7, "600 K": 31, "900 K": 60}, "doping_at_that_power_factor_per_cm3": {"300 K": 9e+20, "600 K": 9e+20, "900 K": 1e+21}, "seebeck_coefficient_at_that_power_factor_microvolt_per_K": {"300 K": 42, "600 K": 78, "900 K": 108}, "with_a_coefficient_of_at_least_100_microvolt_per_K": {"highest_power_factor_over_relaxation_time_1e10_W_per_m_K2_s": {"300 K": 6.4, "600 K": 30}, "doping_at_that_power_factor_per_cm3": {"300 K": 1e+20, "600 K": 5e+20}, "seebeck_coefficient_at_that_power_factor_microvolt_per_K": {"300 K": 101, "600 K": 101}}, "gap_of_these_bands_eV": 0.38}, "ground_state": {"method": "r²SCAN", "program": "dft", "energy_above_hull_meV_per_atom": 6, "magnetic_order": "none"}, "notes_on_the_results": {"notes": ["The undoped crystal's own electrons and holes change the coefficient by 10 μV/K or more up to 10¹⁸ per cm³ at 600 K and up to 10¹⁹ at 900 K, and the second set's often at heavier doping and lower temperature too. Those values, of which some even have their sign reversed, hang on the gap, and on giving electrons and holes the same relaxation time. r²SCAN usually makes a gap too narrow. HSE06 gives these bands a gap of 0.82 eV.", "The bands have a gap of 0.38 eV, against a gap of 0.48 eV without spin–orbit coupling.", "Within 0.3 eV of their top, the valence bands have maxima at Γ (one valley, shared by 2 bands).", "The highest power factor is sought among the dopings of 10¹⁷ to 10²¹ per cm³ that give the coefficient the carriers' own sign, and leave the Fermi level within 0.5 eV of the gap. At 300 and 600 K its coefficient is under 100 μV/K in size, so the carriers' own conduction of heat would leave a poor thermoelectric.", "The remaining notes are on the crystal's structure and ground state.", "In r²SCAN, a gap as narrow as this crystal's is often half the real one, or less."]}, "run_times": {"this_property": ["r²SCAN+SOC single point with band energies, 4 runs (8 atoms, 5×5×5 k-mesh): from 15 s (bands at 15 k-points) to 50 s (bands at 103 k-points) on 16 vCPUs (AMD EPYC), summing to 2.2 min.", "BoltzTraP2, band interpolation and Boltzmann transport (8 atoms, 14 bands, 218 irreducible k-points): 13 s on 4 vCPUs (Intel Xeon).", "BoltzTraP2, band interpolation and search for valleys (8 atoms, 14 bands, 218 irreducible k-points): 15 s on 4 vCPUs (Intel Xeon).", "Together these used 37 vCPU-minutes."]}}